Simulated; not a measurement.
{"formula": "C22H24O4S2", "space_group": "P-1", "property": "refractive index and optical absorption", "method": {"name": "r²SCAN+rVV10 by independent particles, moved to HSE06's gap, without excitons, local fields, phonons or spin–orbit coupling", "program": "dft", "known_error": "In our tests on three crystals of molecules or rare-gas atoms the refractive index was 6 to 9% too high, partly because their relaxed cells are denser than the measured ones."}, "notes": ["Local fields, which are strong in a molecule or a molecular ion, would lower the index most along its bonds, and can halve the birefringence, though they hardly changed a carbonate's.", "The onsets rest on HSE06's gap, which is too narrow in such crystals, and leave out excitons, which lower a real edge and so take back much of that error, or reverse it. In our two tests, that gap lay 0.3 and 0.4 eV above the measured edge of absorption.", "Coordinates of k are in the reciprocal axes of the conventional cell.", "The remaining notes are on the crystal's structure and ground state.", "In a crystal of molecules, the gap in r²SCAN+rVV10 was typically 35 to 45% narrower than by G₀W₀ in our tests."], "structure": {"cell": {"a": 7.557, "b": 7.944, "c": 9.429, "alpha": 87.23, "beta": 89.52, "gamma": 61.81}, "sites": [["C", "2i", 0.005, 0.1878, 0.1424], ["C", "2i", 0.0237, 0.8528, 0.7164], ["C", "2i", 0.122, 0.1115, 0.3856], ["C", "2i", 0.1618, 0.7628, 0.9598], ["C", "2i", 0.1835, 0.1887, 0.1042], ["C", "2i", 0.2159, 0.3529, 0.703], ["C", "2i", 0.2802, 0.6688, 0.194], ["C", "2i", 0.3009, 0.113, 0.3488], ["C", "2i", 0.3297, 0.1523, 0.2066], ["C", "2i", 0.4547, 0.0813, 0.4584], ["C", "2i", 0.4896, 0.2493, 0.4772], ["H", "2i", 0.0958, 0.0867, 0.4961], ["H", "2i", 0.0685, 0.4589, 0.737], ["H", "2i", 0.1636, 0.8512, 0.6881], ["H", "2i", 0.2099, 0.2214, 0.6833], ["H", "2i", 0.2072, 0.2187, -0.0055], ["H", "2i", 0.2202, 0.6464, 0.2942], ["H", "2i", 0.32, 0.7835, 0.2], ["H", "2i", 0.3274, 0.325, 0.7862], ["H", "2i", 0.4109, 0.538, 0.1639], ["H", "2i", 0.3828, 0.7846, 0.4532], ["H", "2i", 0.4671, 0.1546, 0.1757], ["H", "2i", 0.4846, 0.6945, 0.6245], ["O", "2i", 0.1201, 0.7231, 0.0915], ["O", "2i", 0.3216, 0.7557, 0.9283], ["S", "2i", 0.267, 0.4533, 0.5423]], "relaxed_in": "r²SCAN+rVV10", "starting_structure": "a measured one from the Crystallography Open Database"}, "values": {"refractive_index_at_long_wavelengths": 1.76, "electronic_permittivity": 3.11, "refractive_index_at_589_nm": 1.81, "refractive_index_at_589_nm_by_polarisation": {"at 25° from b": 1.66, "at 37° from a": 1.83, "at 43° from c": 1.94}, "birefringence_at_long_wavelengths": 0.243, "birefringence_at_589_nm": 0.283, "abbe_number": 20, "onset_of_direct_absorption_at_1_per_μm_eV": 3.68, "onset_above_band_gap_eV": 0.39, "onset_of_direct_absorption_at_10_per_μm_eV": 4.19, "direct_absorption_at_589_nm_per_μm": 0, "efficiency_of_an_ideal_solar_cell_0.5_μm_thick_by_direct_absorption_percent": 1.0}, "ground_state": {"method": "r²SCAN+rVV10", "program": "dft", "energy_above_hull_meV_per_atom": 168, "magnetic_order": "none"}, "notes_on_the_results": {"notes": ["Every transition is moved up by 0.88 eV, which makes the least direct gap 3.40 eV, as in HSE06. The band gap in HSE06 is 3.29 eV, and without phonons nothing is absorbed between the two.", "The transition across r²SCAN+rVV10's least direct gap, at a point near k = (−0.11, 0.17, 0.14), is weak: its Kane energy 2|p|²/m is 0.03 eV, as a mean over polarisations. The first transition at that point whose mean Kane energy is 1 eV or more lies 0.83 eV higher.", "Some polarisation reaches 1 per μm at 3.40 eV, and each has done so by 4.12 eV. But they don't all reach it at once until 4.86 eV.", "Up to 10 eV, the mean ε₂, smoothed by 0.1 eV, has 6 peaks, of which the lowest in energy and the most prominent are 2.1 at 4.4 eV, 3.7 at 5.4 eV, 4.1 at 6.3 eV and 2.0 at 8.8 eV.", "The remaining notes are on the crystal's structure and ground state.", "Its volume ends 5% smaller than in the measured structure from which it began. The calculation leaves out thermal and zero-point expansion."]}, "run_times": {"this_property": ["HSE06 single point with band energies (52 atoms, 3×3×3 k-mesh, bands at 9 k-points): 36 s on 32 vCPUs (AMD EPYC).", "r²SCAN+rVV10 single point with independent-particle optics (52 atoms, 48 k-points, 197 bands, k·p interpolation between the k-points): 45 s on 16 vCPUs (AMD EPYC).", "r²SCAN+rVV10 single point with independent-particle optics (52 atoms, 48 k-points, 1 k-point for the optics, 72 empty bands): 26 s on 16 vCPUs (AMD EPYC).", "Together these used 38 vCPU-minutes."]}}